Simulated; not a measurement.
{"formula": "Ru2TiGe", "space_group": "Fm-3m", "property": "relaxed structure and ground state", "method": {"name": "r²SCAN+rVV10", "program": "dft", "in_general": "The crystal is relaxed with density functional theory in a plane-wave PAW code, using r²SCAN+rVV10, with spin. That is r²SCAN, a meta-GGA functional, with the nonlocal rVV10 term for dispersion forces. DFT starts from a learned potential's guess (PET-MAD or PET-OMat) where that lies near the starting structure, and from the starting structure too where the guess goes far. A few collinear magnetic orders are tried wherever a moment survives, and the relaxation keeps the starting symmetry unless such an order lowers it. All this is at 0 K, for perfectly ordered crystals, without zero-point energy, spin–orbit coupling or a Hubbard U."}, "values": {"volume_Å3_per_atom": 13.66, "density_g_per_cm3": 9.81, "formation_energy_eV_per_atom": -0.779, "cohesive_energy_eV_per_atom": 6.37, "band_gap_eV": 0.06, "least_direct_gap_eV": 0.41, "magnetic_order": "none"}, "structure": {"cell": {"a": 6.024}, "sites": [["Ru", "8c", 0.25, 0.25, 0.25], ["Ti", "4a", 0, 0, 0], ["Ge", "4b", 0.5, 0.5, 0.5]], "relaxed_in": "r²SCAN+rVV10", "starting_structure": "a calculated one from the Materials Cloud three-dimensional crystals database, as copied in the data set Massive Atomic Diversity", "before_relaxation": {"space_group": "Fm-3m", "cell": {"a": 6.007}, "sites": [["Ru", "8c", 0.25, 0.25, 0.25], ["Ti", "4a", 0, 0, 0], ["Ge", "4b", 0.5, 0.5, 0.5]]}}, "notes_on_the_results": {"notes": ["Relaxed Ru₂TiGe: space group Fm-3m, 4 atoms in the primitive cell, 13.66 Å³ per atom, 9.81 g/cm³", "Neighbours: Ru has 4 Ti at 2.61 Å, 4 Ge at 2.61 Å and 6 Ru at 3.01 Å. Ti has 8 Ru at 2.61 Å and 6 Ge at 3.01 Å. Ge has 8 Ru at 2.61 Å and 6 Ti at 3.01 Å.", "Formation energy: −0.779 eV per atom, from hcp Ru (space group P6_3/mmc), ω-Ti (space group P6/mmm, lower in r²SCAN+rVV10 than its usual form) and Ge (space group Fd-3m).", "Magnetism: no moments. No lower state came from starting with parallel spins.", "Band gap (r²SCAN+rVV10): 0.06 eV, indirect, from Γ to X. The least direct gap is 0.41 eV, at Γ."]}, "run_times": {"this_calculation": ["r²SCAN+rVV10 single point, 5 runs (4 atoms): from 3 s to 5 s (both of those: 8×8×8 k-mesh, spin-polarised, light settings) on 4 vCPUs (AMD EPYC), summing to 20 s.", "r²SCAN+rVV10 relaxation (4 atoms, 9×9×9 k-mesh, 5 steps): 4 s on 4 vCPUs (AMD EPYC).", "r²SCAN+rVV10 relaxation (4 atoms, 16×16×16 k-mesh, 4 steps): 15 s on 16 vCPUs (Intel Xeon).", "r²SCAN+rVV10 single point with band energies, 2 runs (4 atoms, 9×9×9 k-mesh): 3 s (bands at 5 k-points) and 6 s (bands at 145 k-points) on 4 vCPUs (AMD EPYC).", "Together these used 6.2 vCPU-minutes."]}}